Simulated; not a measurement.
{"formula": "MoCoB", "space_group": "Pnma", "property": "dilute substitutional solute", "of": {"solute": "Y"}, "method": {"name": "r²SCAN supercell, relaxed in a fixed cell and corrected for its strain", "program": "dft", "known_error": "In pure non-magnetic metals, plain r²SCAN missed 22 measured heats of solution by 0.13 eV on average and up to 0.5, 32 changes of volume by 0.6 Å³ and up to 3.8, with transition metals' the worst, and 18 bindings with a vacancy by 0.07 eV and up to 0.2, and all three heats at saturation were 0.3 to 0.7 eV too high; no compound was checked."}, "notes": ["One atom of Y took the place of one of Mo or Co or B in a supercell of 72 atoms that repeats every 9.3 Å, and the atoms were relaxed in the fixed cell. Each of three unlike sites was calculated.", "The remaining notes are on the crystal's structure and ground state.", "r²SCAN puts the magnetic metals Cr, Fe and Co too low in energy beside many of their compounds, so one that has been made can seem unstable, most of all where that element is among its competing phases."], "structure": {"cell": {"a": 5.708, "b": 3.223, "c": 6.565}, "sites": [["Mo", "4c", 0.027, 0.25, 0.174], ["Co", "4c", 0.143, 0.25, 0.5577], ["B", "4c", 0.2732, 0.25, 0.8755]], "relaxed_in": "r²SCAN", "starting_structure": "a measured one from the Crystallography Open Database"}, "values": {"replaces": "Mo", "heat_of_solution_from_its_element_eV": 1.51, "chemical_potential_of_the_replaced_atom_for_that_heat_from_its_element_eV": -0.58, "heat_of_solution_at_saturation_eV": 2.61, "change_of_volume_Å3_per_solute_atom": 8.4}, "ground_state": {"method": "r²SCAN", "program": "dft", "energy_above_hull_meV_per_atom": 5, "magnetic_order": "none"}, "notes_on_the_results": {"notes": ["Its heat of solution on Mo is 1.51 eV, counted from hcp Y (space group P6_3/mmc, ferromagnetic in r²SCAN, unlike the real metal; the moments lower that metal by about 40 meV per Y atom). That is for the growth of the host that favours the solute most, with a chemical potential, counted from the element at 0 K, of −0.58 eV for Mo, in equilibrium with elemental Co, solid Mo₂CoB₂ from the Materials Project and solid CoB from the Materials Project. The heat would be 5.71 eV on Co and 7.84 eV on B, in the growth that favours each. So those differences needn't be site preferences. The Y prefers the site of Mo to that of Co by 4.20 eV where the host is grown poorest in Mo or Co, and the site of Mo to that of Co by 3.62 eV where it is poorest in B. At saturation the heat on Mo is 2.61 eV, with chemical potentials, counted from the elements at 0 K, of −0.72 eV for Y and −0.20 eV for Mo, in equilibrium with elemental Co, solid Mo₂CoB₂ from the Materials Project, solid YCo₁₁ from our own calculations and solid YCo₂B₂ from the Materials Project. That heat depends on how stable solid YCo₁₁ really is, for which only a predicted structure was used. The higher the heat at saturation, the less dissolves.", "With the Y on Mo, relaxing moves the nearest atoms: 5 B by 0.11 Å outwards on average; 6 Co by 0.05 Å outwards on average; 2 Mo by 0.05 Å outwards. The Y ends 0.05 Å off the site, and as nearest neighbours has 5 B at 2.47 to 2.54 Å, 6 Co at 2.61 to 2.71 Å and 2 Mo at 2.91 Å. By the cell's stress and the host's bulk modulus, each atom of Y would swell the crystal by 8.4 Å³, or 84% of a mean atom's volume. For the fixed cell's strain, 0.07 eV has been taken off its energy there. For a large misfit, larger cells changed the heats by up to 0.2 eV in our three tests, and may change them by more. This state has no moments, and no run started with one on the solute.", "On Co the Y would change the volume by +14.8 Å³, and has 4 B at 2.36 to 2.46 Å, 2 Co at 2.49 Å and 5 Mo at 2.65 to 2.74 Å. On B it would change the volume by +19.3 Å³, and has 4 Co at 2.31 to 2.39 Å and 5 Mo at 2.58 to 2.65 Å.", "No site between the atoms was calculated. Each cell was relaxed again after the Y had been pushed 0.3 Å off its place, so that no symmetry could hold it. That gained no more than 0.02 eV. A lower form may still have been missed. Zero-point motion and the entropy of vibrations are left out."]}, "run_times": {"this_property": ["Choice of a supercell: 2 s on 16 vCPUs (AMD EPYC).", "r²SCAN single point, 9 runs: from 48 s (12 atoms, 1,470 k-points) to 7.9 min (72 atoms, 245 k-points) on 16 vCPUs (AMD EPYC), summing to 33 min.", "r²SCAN relaxation in a fixed cell, 9 runs (72 atoms, 24 k-points): from 59 s (4 steps) to 1.9 min (8 steps) on 16 vCPUs (AMD EPYC), summing to 13 min.", "Together these used 12 vCPU-hours.", "Its runs, timed or not, include those on the perfect crystal, but not any shared ones behind its elements' energies and its competing phases."]}}